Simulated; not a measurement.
{"film": "amorphous Ga–Zn oxide (Ga:Zn = 1:1)", "defect": "one or two trapped holes", "series": "Trapped holes in amorphous Ga–Zn oxide (Ga:Zn = 1:1), from site to site", "method": "Plane-wave PAW DFT in our DFT code, at the one k-point (¼, ¼, ¼) and at the film's own fixed lattice. r²SCAN found the structures, with the middle of a smooth cutoff at 330 eV in the searches and then at 540 eV. HSE06, DD-PBE0 and HISS are single points at those structures, at 510 eV. DD-PBE0 has 1/ε∞ = 0.306 of exact exchange, by the film's calculated ε∞, and HISS is a double range-separated hybrid. An even number of electrons was relaxed without spin, and then tested for a lower magnetic state in r²SCAN, but not in the hybrids. \"HSE06, relaxed\" is no single point, but has each structure converged again in HSE06. At each charge DFT relaxed starting structures about the site. Where a first round of those gave a form of the wanted sort, with an even number of electrons, a learned potential proposed more. The lowest form of that sort was taken, which needn't be the lowest in the cell. Where hops were searched, it then settled, step by step, into any lower minimum that it reaches with its charge kept, either over less than 0.2 eV or, if that minimum is no hop away, by a way no higher than its lowest hop. The film wasn't annealed about it. No atom comes or goes, and charge 0 is the perfect film. At +2 two O are bonded, as a peroxide. The first starts lay within about 3.5 Å of the chosen O, and were followed wherever they relaxed to. At +1 one hole is trapped, within 4.2 Å of the chosen O, and may lie on other atoms. A single hole counts as trapped if two atoms have at least 0.45 of its spin in r²SCAN, by Hirshfeld's moments. r²SCAN tends to spread a hole, and to distort the film too little about it. It may find none where a hybrid would, and the hybrids' single points may bind one too weakly. That, or a missed form, would make the correlation energy U too low. So a hole was also relaxed in HSE06 directly, with the metals pushed back from one O near the defect, and the spin set there. It began from r²SCAN's lowest minimum, or from the form with no hole, and r²SCAN's starts may include its result. In \"HSE06, relaxed\", levels and comparisons between sites take the lower of the two forms, unless that hole went over 4.2 Å away. Where it's over 0.1 eV the lower, those comparisons leave out the other methods' values that involve this charge, as a film's means always do. They leave out those values in every method where HSE06's hole didn't stay at the defect, and r²SCAN's lies over 0.2 eV above one that spread or went elsewhere. A formation energy has the Fermi level at the same method's conduction edge and has Kumagai and Oba's correction for a charge's images. A level (q/q′) is the Fermi level at which those charges' lowest forms tie. Unless they say otherwise, levels are counted from the same method's conduction edge in the perfect cell, with its atoms at rest, so a positive one is in the band. The valence edge is that cell's highest filled level, and a level under it means that the holes would rather be in the band. Two charges' forms may lie at different places, and what is calculated from both then includes the energy of that move. The edges are from a 2×2×2 mesh through Γ. Electrons that spread over more than a quarter of the atoms are the band's, and give no value. Atoms' charges and spins, lengths and harmonic wavenumbers are r²SCAN's, the last with all but the defect's own atoms held. A free energy adds the ideal gases, those atoms' modes and an O₂'s spin states, less the chosen O's three modes for each O of the film that those atoms include or replace, and no other change in the film's vibrations or edges. To see whether the glass itself had relaxed, each of r²SCAN's forms was undone and relaxed, which can miss a gain. A form one hop away wasn't, and may include one. It's the end of a hop that was recorded, and others may end lower. In, Ga and Zn count as bonded to O, F or N within 2.65, 2.35 and 2.5 Å, and to Cl within 0.35 more. Two anions are bonded within 2.1 Å, or 2.3 with Cl. A metal's count of O leaves out an added O₂. Its bond to O is broken or made if it passes that length by 0.15 Å on both sides. Coordinates are in Å from the middle of the defect's anions, or from the O that has most of a lone hole, as are a form's distances to the chosen site and to other forms. The film's change leaves out any atom that is added or taken out, with its bonds.", "film's_making": "The film is modelled by 8 cubic, periodic and stoichiometric cells of 162 atoms, with no surface and no hydrogen of their own. A learned potential cooled each from a melt, at 10 K/ps from 1,900 to 700 K, at no pressure. r²SCAN relaxed the cells to zero pressure, though a cube keeps a shear stress of about 1 GPa, and aged them: it put a vacancy (neutral, and +2) or a proton at each O, or a hydride beside each metal atom, relaxed, undid that and relaxed again, and kept any form that was over 0.04 eV lower with no O–O or metal–metal bond. A wider search can still find lower ones. A sputtered or ALD film isn't made so, and its structure may differ.", "known_errors": "At 30 sites of ten such defects in three compositions, r²SCAN's search was repeated with up to twice the starts and other random shakes. Of their 55 forms, 51 kept their energy within 0.05 eV. The other four differed by 0.3 to 0.5 eV (20 to 35% of r²SCAN's mean gap), two each way, so a search can miss a lower form. In cells four times as large, relaxed again in r²SCAN at the lower cutoff and with no new search, 55 formation energies moved by 0.13 eV, and 39 levels by 0.12 (root mean squares; both about 9% of that gap). Those of charged added O, of two holes and of two trapped electrons moved by up to 0.5. One lone hole spread further there. At the same structures, 16 r²SCAN levels differed in VASP by 0.04 eV, and 47 formation energies by 0.08 (root mean squares; 3 and 6% of that gap). From each method's conduction edge, 27 two-electron levels of added O, and of N, F or Cl in an O's place, lay on average 0.60 eV higher in r²SCAN than in the RPA with G₀W₀'s edge, and 0.42 higher in HSE06 (20 and 14% of G₀W₀'s gap). DD-PBE0's and HISS's differed from the RPA's by 2 and 4% of it (root mean squares).", "lab_check": "No energy or level of this defect in an amorphous film was compared with a measurement, so those and their trends with composition are unchecked. We found no sound measured energy of a peroxide of In, Ga or Zn. In crystals, the enthalpies of making Li₂O₂, SrO₂ and BaO₂ from their metals' oxides and O₂ were compared with measured ones, at 298 K and with r²SCAN's harmonic modes. HSE06's were too high by 0.29 eV for each added O (a root mean square; 49% of their size), which misses our bar of 0.2 eV, DD-PBE0's by 49%, HISS's by 41% and r²SCAN's by 27%. HSE06's changes between metals were off by 17% of the measured changes, within our bar of 50%. In crystalline β-Ga₂O₃ a spin resonance is put down to a hole that traps itself on one O, though that is disputed. r²SCAN's search found none there, which is a miss. HSE06's direct relaxation was added after that, and so doesn't count, but traps one, with its level 0.14 eV (3% of the gap) over the valence edge. HSE06's gap of amorphous InGaZnO₄ is 21% under measured ones, and DD-PBE0's and HISS's are 8 to 9% over.", "cell": {"atoms": "Ga36 Zn36 O90", "side_Å": 12.61, "film's_density_g/cm³": 5.17}, "site": "cell 1, site 106, an O that was chosen for having the largest share of its cell's highest filled level in r²SCAN", "that_O_in_the_perfect_film": {"its_metals_(and_how_many_O_each_has)": "Zn at 1.84 Å (4 O), Zn at 1.85 Å (4 O), Zn at 1.94 Å (4 O)", "Bader_charge_e": -1.29, "electron's_potential_energy_over_the_mean_at_O_eV": 1.12, "atoms_within_3.5_Å_of_it_xyz": "O 0.00 0.00 0.00; Zn -1.16 -1.03 -0.99; Zn -0.64 0.86 1.51; Zn 1.89 0.47 -0.06; O 2.23 -0.11 -1.85; Zn 1.45 -1.81 -1.82; O -1.82 -0.56 2.38; O 2.69 -0.72 1.32; O 2.10 2.39 0.00; O 0.86 1.66 2.58; O -0.39 -2.14 -2.35; O -2.56 0.33 -1.96; O -1.73 2.55 1.28; O -2.86 -1.71 -0.12; O 1.69 -2.92 -0.15; Ga 1.99 -2.38 1.61"}, "cell's_gap_eV": {"r²SCAN": 1.7, "HSE06": 2.92, "DD-PBE0": 4.19, "HISS": 3.87, "HSE06, relaxed": 2.95}, "calculated_static_permittivity_in_the_correction": 10.8, "charges": [{"charge": "+2", "starting_structures": "51, of which 2 shared their charge with a band, or had no bond to hold it", "it_is": "a peroxide ion", "bonds": ["O–O at 1.484 Å"], "its_anions": [{"atom": "O", "its_metals_(and_how_many_O_each_has)": "Ga at 1.93 Å (4 O), Zn at 2.01 Å (4 O)", "Bader_charge_e": -0.71}, {"atom": "O", "its_metals_(and_how_many_O_each_has)": "Ga at 1.91 Å (4 O), Zn at 1.97 Å (4 O)", "Bader_charge_e": -0.68}], "from_the_chosen_site_Å": 4.16, "film's_change": {"furthest_move": "O by 1.18 Å", "move_over_0.5_Å": "2 O and 2 Zn", "bonds_broken": "1 Zn–O", "bonds_made": "2 Zn–O"}, "atoms_within_3.5_Å_xyz": "O -0.04 -0.54 -0.50; O 0.04 0.54 0.50; Zn -1.55 0.06 1.55; Ga 0.84 2.03 -0.39; Ga 1.11 -2.03 -0.07; Zn -0.63 0.22 -2.28; O 2.23 1.30 -1.31; O -0.39 2.30 -1.79; O -3.04 -0.48 0.45; O 2.49 -1.67 1.03; O -0.98 -1.38 2.69; O 2.12 1.39 2.18; O 1.39 -2.42 -1.85", "its_own_atoms'_wavenumbers_cm⁻¹": [865, 598, 517, 288, 237, 229], "formation_energy_eV": {"r²SCAN": 4.36, "HSE06": 4.88, "DD-PBE0": 5.98, "HISS": 5.88, "HSE06, relaxed": 4.9}, "of_which_the_images'_correction_in_r²SCAN_eV": 0.56}, {"charge": "+1", "starting_structures": "12, of which 12 shared their charge with a band, or had no bond to hold it", "no_form_in_r²SCAN": "r²SCAN found none here.", "the_hole_as_it_relaxed_in_HSE06_directly,_with_that_method's_lengths_and_spins": {"atoms_with_at_least_0.1_of_the_hole's_spin": [{"atom": "O", "its_metals_(and_how_many_O_each_has)": "Ga at 1.86 Å (4 O), Zn at 1.98 Å (4 O), Zn at 2.01 Å (4 O)", "spin": 0.62}, {"atom": "O", "its_metals_(and_how_many_O_each_has)": "Ga at 1.90 Å (4 O), Zn at 1.93 Å (4 O), Ga at 2.03 Å (5 O)", "spin": 0.27, "from_the_first_Å": 2.32}], "from_the_chosen_site_Å": 3.08, "from_the_other_charges'_forms_Å": {"+2": 1.8}, "film's_change": {"furthest_move": "O by 0.44 Å"}, "formation_energy_eV": {"HSE06, relaxed": 2.6}}}], "levels_from_the_conduction_edge_eV": {"(+2/0)": {"r²SCAN": -2.18, "HSE06": -2.44, "DD-PBE0": -2.99, "HISS": -2.94, "HSE06, relaxed": -2.45}, "(+2/+1)": {"HSE06, relaxed": -2.29}, "(+1/0)": {"HSE06, relaxed": -2.6}}, "those_levels_over_the_valence_edge_eV": {"(+2/0)": {"r²SCAN": -0.48, "HSE06": 0.47, "DD-PBE0": 1.2, "HISS": 0.93, "HSE06, relaxed": 0.5}, "(+2/+1)": {"HSE06, relaxed": 0.66}, "(+1/0)": {"HSE06, relaxed": 0.35}}, "correlation_energy_U,_the_second_electron's_level_less_the_first's_eV": {"HSE06, relaxed": -0.31}, "notes": ["In r²SCAN the level (+2/0) is under the valence edge, so that charge's holes would rather be in the band."], "note_on_the_runs": "A run of rough relaxations has up to four, with the time of all and the steps of the longest.", "run_times": ["rough r²SCAN relaxations of a search, in our DFT code, 33 runs (162 atoms): 52 to 2,505 s each on 4 vCPUs (AMD EPYC, Intel Xeon).", "relaxations with a learned potential, and not DFT (162 atoms): 3 s on one shared H100.", "r²SCAN relaxation and single point, in our DFT code, 2 runs (162 atoms): 145 to 249 s each on 8 vCPUs (AMD EPYC, Intel Xeon).", "single points in HSE06, DD-PBE0, HISS, with the search for lower states, in our DFT code, 2 runs (162 atoms): 41 to 53 s each on one H100.", "HSE06 relaxation and single point, in our DFT code, 3 runs (162 atoms): 26 to 50 s each on one H100.", "r²SCAN force constants by finite differences, in our DFT code, 2 runs (162 atoms): 305 to 399 s each on 8 vCPUs (AMD EPYC, Intel Xeon).", "single points in r²SCAN, HSE06, DD-PBE0, HISS, with the search for lower states, in our DFT code (162 atoms): 133 s on one H100.", "single points in HSE06, with the search for lower states, in our DFT code (162 atoms): 36 s on one H100."]}